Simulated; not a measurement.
{"formula": "WB4", "space_group": "P6_3/mmc", "property": "Bader charges", "method": {"name": "r²SCAN, with Bader's analysis of the density", "program": "our DFT code", "known_error": "In our tests on over 100 crystals, our DFT code's and VASP's mean charges of an element differed by 0.01 e in the median, and by about 0.3 e at most, in perchlorates, where our DFT code's match a calculation with all the electrons."}, "notes": ["Sites are numbered by element in the order of the structure's list, and are given only where an element's atoms differ by 0.05 e or more.", "A Bader charge is not an oxidation state: in a salt it's usually smaller, and in an alloy it also counts how the atoms share the space.", "Our own script averages the atoms' charges, and gives any maximum of the density on a bond between two like atoms of a non-metal or metalloid to those atoms.", "Electrons between the atoms, as in an electride, count as an atom's unless the density has a maximum there.", "The values leave out spin–orbit coupling."], "caution": "The crystal's structure or ground state is in some doubt; see the notes after the results.", "values": {"mean_charges_e": {"W": 1.01, "B": -0.25}, "charges_of_unlike_sites_e": {"B1": -0.02, "B2": -0.49}, "mean_basin_volumes_Å3": {"W": 12.6, "B": 7.2}}, "structure": {"cell": {"a": 2.951, "c": 10.953}, "sites": [["W", "2c", "1/3", "2/3", 0.25], ["B", "4f", "1/3", "2/3", 0.0458], ["B", "4f", "1/3", "2/3", 0.6112]], "relaxed_in": "r²SCAN", "starting_structure": "a calculated one from the Open Quantum Materials Database"}, "ground_state": {"method": "r²SCAN", "program": "our DFT code", "energy_above_hull_meV_per_atom": 8, "magnetic_order": "none"}, "notes_on_the_results": {"notes": ["The remaining notes are on the crystal's structure and ground state.", "Learned potentials relaxed some other structures of this formula and put them higher, and DFT didn't calculate them, so one may still be lower."]}, "run_times": {"this_property": ["Our DFT code, r²SCAN single point with Bader charges (10 atoms, 1,445 k-points): 28 s on 4 vCPUs (AMD EPYC)."]}}